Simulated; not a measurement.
{"formula": "Hf2Ga", "space_group": "I4/mcm", "property": "orbital make-up of the electronic states", "method": {"name": "r²SCAN, with Löwdin's projections of the states", "program": "our DFT code", "known_error": "In our tests on 61 crystals, our DFT code and VASP agreed within 0.05 eV on a centre and 1 point on a share nine times in ten, but another choice of orbitals often changes a share by 10 to 60% of itself, and typically moves a centre by 0.1 eV, or by 0.3 for an early metal's d and 0.7 for a metal's p."}, "notes": ["Our DFT code projects the states on free atoms' orbitals, made orthogonal by Löwdin's method, and our own script averages over energy, so counts and shares are approximate.", "A shell's centre is the mean energy of the middle 80% of its filled states, over all its element's atoms, and its marks are the means around their 10% and 90% points. Its count includes its share of the bonds, so a formally empty shell has one too.", "Energies are from the Fermi level, and states are counted down to −17 eV. A shell may have gaps between its marks, so its centre is a mean and needn't be a level. Weight in a distant band can pull a mark far out, and the centre too.", "Densities of states are of both spins, and are converged to about 5%, except beside narrow peaks and in dips. Those at the Fermi level are averaged over about 0.1 eV, so beside a steep edge they take in its tail.", "The rest of the states lies in shells that aren't named, such as most elements' outer s, or in no orbital, as between the atoms. Most metals' empty p shells aren't projected on, so their neighbours' counts and shares take in part of that weight.", "These states are calculated without spin–orbit coupling, which would split Hf 5d."], "values": {"filled_shells": {"Hf 5d": {"electrons_per_atom": 3.0, "centre_eV": -1.24, "lower_mark_eV": -4.3, "upper_mark_eV": -0.2}, "Ga 4s": {"electrons_per_atom": 1.0, "centre_eV": -6.61, "lower_mark_eV": -8.8, "upper_mark_eV": -2.4}, "Ga 4p": {"electrons_per_atom": 2.5, "centre_eV": -2.43, "lower_mark_eV": -6.2, "upper_mark_eV": -0.5}}, "states_at_the_fermi_level_per_eV_per_atom": 0.83, "mean_states_per_eV_per_atom_in_ranges_from_the_fermi_level": {"−1.5 to 0 eV": 1.22, "−0.3 to 0 eV": 1.1, "0 to 0.3 eV": 0.69, "0 to 1.5 eV": 0.47}, "shares_at_the_fermi_level_percent": {"Hf 5d": 78, "Ga 4p": 13, "Ga 4s": 1, "the rest": 8}, "states_at_the_fermi_level_per_eV_per_atom_of_its_element": {"Hf 5d": 0.97, "Ga 4s": 0.017, "Ga 4p": 0.33}}, "structure": {"cell": {"a": 6.681, "c": 5.263}, "sites": [["Hf", "8h", 0.1541, 0.6541, 0], ["Ga", "4a", 0, 0, 0.25]], "relaxed_in": "r²SCAN", "starting_structure": "a measured one from the Crystallography Open Database"}, "ground_state": {"method": "r²SCAN", "program": "our DFT code", "energy_above_hull_meV_per_atom": 0, "magnetic_order": "none"}, "notes_on_the_results": {"notes": ["Within 1.5 eV of the Fermi level the density of states, per eV and atom and averaged over about 0.1 eV, is highest (1.67) at −0.95 eV. It stays above half of that from −1.13 to −0.03 eV. Within 1.5 eV of the Fermi level it is lowest (0.30) at +0.75 eV."]}, "run_times": {"this_property": ["Our DFT code, r²SCAN single point with density of states (6 atoms, 9×9×9 k-mesh, 16×16×16 k-mesh for the density of states): 9 s on 16 vCPUs (AMD EPYC)."]}}